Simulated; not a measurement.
{"formula": "Zr5FeBi3", "space_group": "P-62m", "property": "Bader charges", "method": {"name": "r²SCAN, with Bader's analysis of the density", "program": "our DFT code", "known_error": "In our tests on over 100 crystals, our DFT code's and VASP's mean charges of an element differed by 0.01 e in the median, and by about 0.3 e at most, in perchlorates, where our DFT code's match a calculation with all the electrons."}, "notes": ["Sites are numbered by element in the order of the structure's list, and are given only where an element's atoms differ by 0.05 e or more.", "A Bader charge is not an oxidation state: in a salt it's usually smaller, and in an alloy it also counts how the atoms share the space.", "Our own script averages the atoms' charges, and gives any maximum of the density on a bond between two like atoms of a non-metal or metalloid to those atoms.", "Electrons between the atoms, as in an electride, count as an atom's unless the density has a maximum there.", "The values leave out spin–orbit coupling.", "The remaining notes are on the crystal's structure and ground state.", "r²SCAN puts the magnetic metals Cr, Fe and Co too low in energy beside many of their compounds, so one that has been made can seem unstable, most of all where that element is among its competing phases.", "r²SCAN can give a metal moments that are too large, or that the real one lacks, and can choose the wrong order."], "values": {"mean_charges_e": {"Zr": 1.07, "Fe": -1.13, "Bi": -1.4}, "charges_of_unlike_sites_e": {"Zr1": 1.24, "Zr2": 1.18, "Zr3": 0.86, "Bi1": -1.43, "Bi2": -1.38}, "mean_basin_volumes_Å3": {"Zr": 17.3, "Fe": 19.2, "Bi": 30.9}}, "structure": {"cell": {"a": 8.827, "c": 5.878}, "sites": [["Zr", "3f", 0.2423, 0, 0], ["Zr", "3g", 0.7287, 0, 0.5], ["Zr", "4h", "1/3", "2/3", 0.2527], ["Fe", "2e", 0, 0, 0.2748], ["Bi", "3f", 0.6053, 0, 0], ["Bi", "3g", 0.3776, 0, 0.5]], "relaxed_in": "r²SCAN", "starting_structure": "a guess, made by putting other elements into another crystal's structure, and relaxing or resizing it with learned potentials"}, "ground_state": {"method": "r²SCAN", "program": "our DFT code", "energy_above_hull_meV_per_atom": 3, "magnetic_order": "antiferromagnetic"}, "notes_on_the_results": {"notes": ["The remaining notes are on the crystal's structure and ground state.", "The crystal's relaxation began in space group P6_3/mcm with 18 atoms in the primitive cell, and didn't keep that symmetry.", "Against the structure on which the magnetic orders were first compared, the lowest one's relaxation shifts atoms by up to 0.15 Å."]}, "run_times": {"this_property": ["Our DFT code, r²SCAN single point with Bader charges (36 atoms, 240 k-points, spin-polarised): 2.9 min on 16 vCPUs (AMD EPYC)."]}}